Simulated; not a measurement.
{"material": "amorphous Si₆₂B₃₁La₇ oxynitride with 38% N", "family": "silicate glasses and oxynitrides", "design": {"base": "Si", "second": "La", "second_percent": 7, "third": "B", "third_percent": 31, "fourth": null, "fourth_percent": 0, "nitrogen": 38}, "nominal_atomic_percent": {"B": 12.3, "La": 2.78, "N": 22.93, "O": 37.41, "Si": 24.59}, "method": "One cell of this glass, which learned potentials quenched from the melt and DFT then relaxed. One cell's values scatter about the glass's. Springs kept the hot anions from pairing. So fast a quench leaves more disorder than a real glass has, and the composition may really crystallise or unmix. VASP then calculated the cells in r²SCAN+rVV10 at one k-point, without spin. A cell counts as relaxed if no force is over 0.15 eV/Å. A learned potential proposes how the ions follow a strain or a field, and directions in which it slides are pinned. That can leave one cell's modulus a fifth too high. The moduli are Voigt's averages, an upper bound. Neighbours are counted within 1.32 times the cation's usual distance to its three nearest anions, and their means are over the cations. The mean bond length averages each kind of bond's median. The formation energy is from the elements' crystals and molecules, whose runs had their own cutoff and k-meshes, with no correction. The electrons' responses are plain r²SCAN's. The spectrum is of independent electrons on a finer mesh, with the empty bands raised by HSE06's shift. Tauc's line is fitted where α is 30,000 to 200,000 per cm, and no gap is given where it ends well below the cells' lowest transitions. The index is at 633 nm, from ε∞ in a finite field, with that spectrum's dispersion.", "check_against_measurements": {"summary": "Against measurements on dense films and bulk glasses of oxides and oxynitrides, this method's mean error, and its root-mean-square error in a change, were: density 1% low and 5% (45 cases); Young's modulus 18% low and 21% (29 cases); index 1% high and 3% (34 cases); dielectric constant κ 3% low and 37% (76 cases); Tauc gap 13% low and 23% (31 cases, and 1 with no value). Over amorphous materials of all sorts, they were 1% high and 2% for 50 bond lengths, and 1% high and 13% for 53 coordination numbers. No formation energy or thermal conductivity was compared.", "properties": {"density": {"bar": "met", "least_change_taken_as_resolved": "12%"}, "Young's modulus": {"bar": "missed, with an error in a change of 21% (23% among films), against a bar of 11% and 64% for predicting no change", "least_change_taken_as_resolved": "26%"}, "refractive index": {"bar": "missed, with an error in a change of 4.1% among films, against a bar of 3.5% and 19% for predicting no change", "least_change_taken_as_resolved": "7%"}, "dielectric constant κ": {"bar": "missed, with an error in a change of 37% (45% among films), against a bar of 15% and 90% for predicting no change", "least_change_taken_as_resolved": "45%"}, "Tauc gap": {"bar": "missed, with an error in a change of 23%, against a bar of 9% and 39% for predicting no change", "least_change_taken_as_resolved": "26%"}, "mean bond length": {"bar": "missed, with an error in a change of 2.7% among films, against a bar of 2% and 22% for predicting no change", "least_change_taken_as_resolved": "4%"}, "mean coordination number": {"bar": "missed, with an error in a change of 13% (15% among films), against a bar of 10% and 69% for predicting no change", "least_change_taken_as_resolved": "17%"}}}, "caution": "Some of these results are doubtful; see the notes after them.", "atoms_in_the_cell": {"B": 13, "La": 3, "N": 24, "O": 38, "Si": 25}, "density_g_per_cm3": 2.635, "youngs_modulus_gpa": 96.523, "mean_coordination": 3.829, "mean_bond_length_angstrom": 1.716, "formation_energy_ev_per_atom": -2.132, "bulk_modulus_gpa": 75.064, "shear_modulus_gpa": 37.537, "failures": [], "structure_from_the_learned_potential": {"cubic_cell_side_angstrom": 11.142, "positions_angstrom": {"B": [[3.375, 6.74, 8.392], [7.521, 3.414, 4.068], [5.896, 8.091, 0.524], [9.354, 2.446, 5.546], [7.115, 10.541, 6.861], [7.523, 4.137, 6.276], [8.743, 8.666, 8.659], [8.381, 10.732, 10.051], [6.39, 5.323, 4.822], [3.265, 2.805, 6.827], [7.135, 2.955, 1.666], [3.478, 2.583, 4.901], [4.37, 7.765, 9.642]], "La": [[4.046, 11.138, 2.55], [8.049, 7.527, 5.393], [10.714, 0.371, 8.375]], "N": [[6.05, 10.04, 7.648], [3.236, 1.601, 6.005], [9.891, 6.093, 10.162], [3.316, 3.803, 5.781], [8.01, 0.537, 7.1], [7.94, 2.748, 2.844], [8.745, 2.468, 8.947], [10.699, 9.858, 1.28], [8.589, 8.757, 3.103], [9.315, 0.599, 10.72], [1.88, 0.212, 7.963], [4.24, 7.924, 8.171], [3.303, 6.789, 9.839], [0.839, 5.458, 0.093], [6.263, 4.097, 4.084], [8.589, 7.547, 8.006], [9.077, 9.79, 9.274], [7.034, 5.446, 6.036], [8.362, 3.442, 5.24], [9.272, 1.174, 4.628], [3.95, 2.429, 3.602], [7.391, 2.412, 0.342], [10.175, 2.398, 6.702], [5.751, 3.32, 1.657]], "O": [[4.991, 2.928, 10.166], [5.393, 8.416, 5.647], [7.013, 10.816, 10.134], [9.209, 4.91, 7.772], [10.107, 6.806, 5.298], [6.958, 3.292, 7.207], [1.506, 10.773, 5.247], [0.978, 8.32, 6.083], [6.088, 10.24, 3.17], [10.417, 7.258, 1.675], [10.24, 10.206, 6.078], [2.906, 5.736, 7.651], [5.344, 8.333, 10.412], [2.898, 6.514, 1.193], [1.266, 5.65, 5.665], [6.066, 1.366, 8.59], [3.308, 3.025, 8.152], [7.648, 9.982, 5.673], [8.345, 0.014, 2.083], [3.65, 10.03, 6.409], [2.364, 9.847, 1.483], [0.003, 3.745, 9.009], [0.815, 8.139, 10.931], [1.389, 10.571, 10.327], [4.186, 5.162, 2.843], [11.136, 6.647, 7.782], [2.64, 1.652, 10.219], [9.922, 3.396, 0.052], [2.919, 4.247, 10.562], [3.676, 6.518, 5.371], [10.257, 1.39, 2.024], [4.186, 10.793, 9.461], [5.001, 0.867, 0.74], [4.077, 7.835, 3.194], [5.516, 6.97, 1.217], [0.031, 9.054, 3.747], [6.058, 6.532, 4.132], [6.807, 8.987, 1.003]], "Si": [[4.747, 7.372, 4.598], [8.902, 11.102, 5.713], [4.766, 9.052, 7.023], [8.937, 1.412, 2.998], [9.874, 3.441, 7.988], [8.818, 2.312, 10.643], [9.806, 0.095, 1.125], [7.429, 1.95, 7.945], [2.605, 0.196, 9.476], [9.683, 6.334, 8.468], [1.137, 9.593, 0.507], [4.203, 6.593, 2.099], [4.926, 3.717, 3.067], [10.778, 4.567, 10.41], [5.651, 2.265, 0.321], [3.443, 2.983, 9.748], [2.803, 5.368, 6.061], [5.759, 10.99, 9.078], [0.433, 9.56, 5.214], [2.573, 0.106, 6.439], [0.277, 6.824, 6.179], [2.504, 5.753, 10.962], [10.999, 6.881, 0.188], [10.154, 8.668, 2.5], [7.357, 9.646, 2.422]]}}, "structure_relaxed_by_dft": {"cubic_cell_side_angstrom": 11.156, "positions_angstrom": {"B": [[3.389, 6.746, 8.398], [7.512, 3.407, 4.083], [5.898, 8.108, 0.528], [9.364, 2.459, 5.552], [7.141, 10.541, 6.888], [7.546, 4.144, 6.281], [8.745, 8.682, 8.679], [8.387, 10.74, 10.084], [6.382, 5.316, 4.827], [3.264, 2.81, 6.83], [7.128, 2.943, 1.68], [3.475, 2.586, 4.903], [4.365, 7.787, 9.662]], "La": [[4.048, 11.148, 2.547], [8.048, 7.54, 5.376], [10.727, 0.39, 8.43]], "N": [[6.083, 10.029, 7.68], [3.245, 1.6, 6.014], [9.908, 6.117, 10.172], [3.316, 3.811, 5.782], [8.033, 0.529, 7.119], [7.924, 2.728, 2.86], [8.761, 2.459, 8.97], [10.723, 9.878, 1.279], [8.617, 8.776, 3.111], [9.331, 0.603, 10.741], [1.868, 0.188, 7.964], [4.26, 7.932, 8.186], [3.316, 6.787, 9.847], [0.845, 5.475, 0.086], [6.246, 4.083, 4.104], [8.58, 7.566, 8.011], [9.092, 9.804, 9.304], [7.051, 5.444, 6.028], [8.376, 3.458, 5.236], [9.28, 1.174, 4.641], [3.934, 2.42, 3.595], [7.396, 2.417, 0.347], [10.168, 2.413, 6.718], [5.748, 3.33, 1.654]], "O": [[4.99, 2.922, 10.16], [5.407, 8.418, 5.658], [7.019, 10.843, 10.163], [9.204, 4.918, 7.81], [10.11, 6.848, 5.324], [6.996, 3.293, 7.219], [1.539, 10.776, 5.24], [1.002, 8.326, 6.09], [6.101, 10.233, 3.173], [10.468, 7.284, 1.677], [10.281, 10.22, 6.087], [2.912, 5.747, 7.652], [5.328, 8.375, 10.442], [2.894, 6.538, 1.19], [1.266, 5.667, 5.675], [6.076, 1.354, 8.584], [3.292, 3.032, 8.156], [7.681, 9.979, 5.695], [8.36, 0.007, 2.088], [3.677, 10.048, 6.426], [2.383, 9.841, 1.453], [11.152, 3.753, 9.028], [0.81, 8.163, 10.912], [1.379, 10.611, 10.341], [4.181, 5.166, 2.841], [11.136, 6.66, 7.796], [2.625, 1.661, 10.212], [9.924, 3.418, 0.053], [2.92, 4.25, 10.574], [3.691, 6.516, 5.37], [10.264, 1.404, 2.028], [4.184, 10.809, 9.464], [4.998, 0.877, 0.737], [4.082, 7.847, 3.199], [5.513, 6.983, 1.215], [0.053, 9.076, 3.75], [6.068, 6.536, 4.128], [6.838, 8.982, 1.003]], "Si": [[4.759, 7.377, 4.6], [8.931, 11.114, 5.731], [4.792, 9.062, 7.042], [8.945, 1.412, 3.011], [9.874, 3.449, 8.011], [8.826, 2.316, 10.667], [9.831, 0.104, 1.128], [7.447, 1.945, 7.956], [2.606, 0.199, 9.476], [9.674, 6.356, 8.478], [1.134, 9.609, 0.493], [4.2, 6.6, 2.101], [4.915, 3.71, 3.068], [10.789, 4.585, 10.426], [5.653, 2.28, 0.315], [3.441, 2.993, 9.744], [2.806, 5.376, 6.064], [5.771, 10.996, 9.098], [0.453, 9.571, 5.223], [2.589, 0.104, 6.445], [0.278, 6.839, 6.197], [2.51, 5.761, 10.974], [11.018, 6.9, 0.178], [10.181, 8.689, 2.507], [7.377, 9.652, 2.421]]}}, "notes_on_the_results": {"known_limit": "Over the 6 cells of amorphous Si₆₂B₃₁La₇ oxynitride with 38% N, 6 of the 75 B atoms have only two neighbours. The learned potential's fast quench often leaves such atoms, so boron's coordination here, and the properties that depend on it, needn't be a real glass's."}, "run_times": ["melt and quench on the learned potential PET-MAD-S 1.6 (with VASP's single points, to correct its pressure), 6 runs (101 to 103 atoms): 3,533 to 4,102 s each on 4 vCPUs (Intel Xeon).", "r²SCAN+rVV10 relaxation in VASP, 6 runs (101 to 103 atoms): 421 to 599 s each on 16 vCPUs (AMD EPYC).", "r²SCAN response to a field in VASP, 4 runs (101 to 103 atoms): 1,643 to 2,647 s each on 16 vCPUs (AMD EPYC).", "r²SCAN+rVV10 force constants in VASP, 4 runs (101 to 103 atoms): 556 to 1,044 s each on 16 vCPUs (Intel Xeon).", "r²SCAN+rVV10 elastic constants in VASP, 6 runs (101 to 103 atoms): 749 to 1,213 s each on 16 vCPUs (AMD EPYC).", "HSE06 levels in VASP, 4 runs (101 to 103 atoms): 201 to 252 s each on 16 vCPUs (AMD EPYC).", "r²SCAN optical spectrum in VASP, 4 runs (101 to 103 atoms): 476 to 790 s each on 16 vCPUs (AMD EPYC)."]}